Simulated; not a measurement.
{"formula": "Cd0.75Mg0.25GeAs2", "space_group": "I-42d", "property": "random alloy", "of": {"alloy": "Cd1-xMgxGeAs2", "x": 0.25}, "method": {"name": "r²SCAN+rVV10 on a special quasirandom cell of 96 atoms, at 0 K and without the entropy of mixing; the gap is HSE06's without spin–orbit coupling, self-consistent on one k-point, plus what a dense mesh adds in the end members, and with degenerate band edges averaged", "program": "The DFT code, and icet 4.0 for the arrangement", "known_error": "In our tests on 14 alloys of tetrahedral semiconductors, the gap (with spin–orbit coupling, where that was calculated) was on average 0.2 eV narrower than the measured one (mostly at low temperature); outside the nitrides the bowing was on average 0.1 eV off, and usually too small; and six alloys' interaction parameters lay on average 0.03 eV from those fitted to phase diagrams, usually above."}, "notes": ["The distances are means over each shared site's 4 nearest atoms."], "structure": {"cell": {"a": 5.953, "c": 11.191}, "sites": [[{"Cd": 0.75, "Mg": 0.25}, "4a", 0, 0, 0], ["Ge", "4b", 0, 0, 0.5], ["As", "8d", 0.2776, 0.25, 0.125]], "relaxed_in": "r²SCAN+rVV10", "starting_structure": "one between the relaxed CdGeAs2 and MgGeAs2, both begun in the structure of CdGeAs2, which is a calculated one from the Materials Project"}, "values": {"band_gap_eV": 0.78, "band_gap_with_spin_orbit_eV": null, "gap_type": "direct", "valence_top_at": "Γ", "conduction_bottom_at": "Γ", "bowing_at_this_x_eV": 0.02, "end_members_gaps_in_this_structure_eV": {"CdGeAs2": 0.52, "MgGeAs2": 1.57}, "mixing_energy_meV_per_atom": -0.2, "interaction_parameter_eV_per_shared_site": -0.005, "formation_energy_eV_per_atom": -0.186, "density_g_per_cm3": 5.24, "volume_Å3_per_atom": 24.79, "volume_above_vegards_law_percent": 0.0, "mean_nearest_neighbour_distances_Å": {"Cd–As": 2.64, "Mg–As": 2.6}}, "ground_state": {"method": "r²SCAN+rVV10", "program": "dft", "energy_above_hull_meV_per_atom": 3}, "notes_on_the_results": {"notes": ["The gap with spin–orbit coupling has no value, since an end member's gap in r²SCAN+rVV10 is too narrow for the coupling's change to be told. Taken as it stands, the coupling's change of −0.05 eV would give 0.73 eV.", "Among measured and predicted phases the hull is of CdGeAs2 (I-42d), Mg3As2 (Ia-3), GeAs (C2/m) and GeAs2 (Pbam), and lies 3 meV per atom below the end members in this structure, from which the mixing energy is taken.", "The structure is the supercell's average, in CdGeAs2's symmetry, and the atoms lie up to 0.06 Å from its sites. A learned potential took the relaxation's first steps, and DFT finished it.", "The formation energy is relative to hcp Cd, hcp Mg, diamond Ge and grey As."]}, "run_times": {"this_property": ["r²SCAN+rVV10 single point, 5 runs (8 atoms): from 4 s (75 k-points, light settings) to 9 s (256 k-points) on 4 vCPUs (AMD EPYC), summing to 35 s.", "r²SCAN+rVV10 relaxation (8 atoms, 200 k-points, 5 steps): 9 s on 16 vCPUs (AMD EPYC).", "r²SCAN+rVV10 single point with band energies, 3 runs (8 atoms, 147 k-points): from 8 s (bands at 3 k-points) to 13 s (bands at 70 k-points) on 4 vCPUs (AMD EPYC), summing to 30 s.", "The learned potential PET-MAD, first guess at the structure, which DFT may not use (8 atoms): 17 s on 4 vCPUs (AMD EPYC).", "r²SCAN+rVV10 single point, 4 runs (8 atoms): from 10 s (200 k-points) to 14 s (96 k-points) on 4 vCPUs (AMD EPYC), summing to 49 s.", "r²SCAN+rVV10 relaxation (8 atoms, 75 k-points, 5 steps): 11 s on 4 vCPUs (AMD EPYC).", "r²SCAN+rVV10 relaxation (96 atoms, 2×2×2 k-mesh, 4 steps): 2.9 min on 16 vCPUs (AMD EPYC).", "r²SCAN+rVV10 single point with band energies, 4 runs (8 atoms): from 8 s (12 k-points, bands at 4 k-points) to 14 s (75 k-points, bands at 49 k-points) on 4 vCPUs (AMD EPYC), summing to 40 s.", "r²SCAN+rVV10 single point with band energies (96 atoms, 1 k-point, bands at 1 k-point): 35 s on 16 vCPUs (AMD EPYC).", "The learned potential PET-MAD, relaxations of the shaken end members, with the choice of their supercell (96 atoms): 58 s on 4 vCPUs (AMD EPYC).", "HSE06 single point with band energies, 4 runs (8 atoms, bands at 4 k-points): from 19 s (12 k-points) to 30 s (75 k-points) on 16 vCPUs (AMD EPYC), summing to 94 s.", "icet and the learned potential PET-MAD, search for a special quasirandom structure, and its relaxation to start DFT from (96 atoms): 48 s on 4 vCPUs (AMD EPYC).", "r²SCAN+rVV10+SOC single point with band energies, 2 runs (8 atoms, 12 k-points, bands at 4 k-points): 20 to 24 s each on 4 vCPUs (AMD EPYC).", "HSE06 single point with unfolded bands (96 atoms, 1 k-point, bands at 1 k-point): 25 min on 32 vCPUs (AMD EPYC).", "Together these used 15 vCPU-hours.", "Its runs, timed or not, include those on its pure end members."]}}